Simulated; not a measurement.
{"formula": "YZn3Si", "space_group": "I4mm", "property": "electric field gradients and quadrupole couplings", "method": {"name": "r²SCAN", "program": "dft", "known_error": "In our tests on 74 crystals, 83 quadrupole couplings of various elements lay typically 10% from the measured ones, and within 25% four times in five, though small ones can be far off."}, "notes": ["The gradients are for atoms at rest. Vzz is the tensor's principal value of largest size. A coupling is the size of eQVzz/h, for the isotope's tabulated quadrupole moment Q (Stone, IAEA, INDC(NDS)-0833, 2021). A site's number counts its element's sites in the structure's order."], "caution": "Some of these results are doubtful; see the notes after them.", "values": {"sites": {"Y": {"Vzz_1e21_V_per_m2": 4.12, "asymmetry": 0.0}, "Zn1": {"Vzz_1e21_V_per_m2": -1.37, "asymmetry": 0.0, "Vzz_axis": "along c (towards a neighbouring Si)", "isotope": "67Zn", "quadrupole_coupling_size_MHz": 4.03, "highest_NQR_line_MHz": 1.21}, "Zn2": {"Vzz_1e21_V_per_m2": -3.18, "asymmetry": 0.23, "Vzz_axis": "along c", "isotope": "67Zn", "quadrupole_coupling_size_MHz": 9.38, "highest_NQR_line_MHz": 2.78}, "Si": {"Vzz_1e21_V_per_m2": 0.45, "asymmetry": 0.0}}}, "structure": {"cell": {"a": 4.011, "c": 10.675}, "sites": [["Y", "2a", 0, 0, 0], ["Zn", "2a", 0, 0, 0.3805], ["Zn", "4b", 0, 0.5, 0.2429], ["Si", "2a", 0, 0, 0.6014]], "relaxed_in": "r²SCAN", "starting_structure": "a guess, made by putting other elements into another crystal's structure, and relaxing or resizing it with learned potentials"}, "ground_state": {"method": "r²SCAN", "program": "dft", "energy_above_hull_meV_per_atom": 0, "magnetic_order": "none"}, "notes_on_the_results": {"notes": ["At Y and Si, a coarser mesh of k-points may change the gradient by up to a quarter, or by 0.04 × 10²¹ V/m² where it is small."]}, "run_times": {"this_property": ["r²SCAN single point with electric field gradients, 2 runs (5 atoms): 25 s (2,048 k-points) and 51 s (4,608 k-points) on 4 vCPUs (AMD EPYC)."]}}